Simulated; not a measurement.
{"formula": "InAl2As3", "space_group": "Cc", "property": "point defect", "of": {"defect": "C on As's site", "site": ["As", "4a", 0.1329, 0.2605, 0.8693]}, "method": {"name": "r²SCAN+rVV10 supercell at one k-point, searched from several starting structures in PBEsol, corrected for its size, and set against HSE06's band edges", "program": "VASP 6.6.1, with our DFT code for the band edges and the permittivity, and pydefect 0.10.1 for the correction", "known_error": "Twenty-four acceptors' levels were 0.26 eV from measured ones on average, and mostly too deep; formation energies were 0.5 eV off for Schottky and Frenkel pairs, nearly all in halides, and a like calculation of neutral oxygen vacancies was 0.8 eV off."}, "notes": ["Only the nearest neighbours are listed, so longer bonds may be left out.", "The remaining notes are on the crystal's structure and ground state.", "The gap in r²SCAN+rVV10 is typically 20 to 30% too narrow, by our tests."], "caution": "Some of these results are doubtful; see the notes after them.", "structure": {"cell": {"a": 7.094, "b": 12.304, "c": 7.09, "beta": 109.35}, "sites": [["In", "4a", 0, 0.0862, 0], ["Al", "4a", 0.0007, 0.2534, 0.5007], ["Al", "4a", 0.0006, 0.4172, 1], ["As", "4a", 0.1075, 0.4178, 0.3675], ["As", "4a", 0.1329, 0.2605, 0.8693], ["As", "4a", 0.1367, 0.0926, 0.3901]], "relaxed_in": "r²SCAN+rVV10", "starting_structure": "a calculated one from the Alexandria database"}, "values": {"host_band_gap_eV": 2.04, "stable_charges": [0, -1], "transition_levels": [{"charges": "0/-1", "above_valence_band_eV": 0.04, "below_conduction_band_eV": 1.99, "kind": "shallow acceptor"}], "formation_energy_with_fermi_level_at_valence_band_top_eV": {"0": 2.34, "-1": 2.38}, "formation_energy_with_fermi_level_in_mid_gap_eV": 1.36, "growth_for_these_energies": {"favours_the_defect": "most", "chemical_potentials_from_elements_at_0_K_eV": {"C": 0.0, "As": -0.72}, "in_equilibrium_with": ["elemental C", "elemental In", "solid AlAs from the Materials Project"]}}, "ground_state": {"method": "r²SCAN+rVV10", "program": "our DFT code", "energy_above_hull_meV_per_atom": 3, "magnetic_order": "none"}, "notes_on_the_results": {"notes": ["Charges from +1 to −1 were calculated, in a supercell of 48 atoms whose images lie 10.8 Å apart. There, at one mean-value k-point, away from Γ, VASP relaxed ten defect structures with PBEsol, and then, with r²SCAN+rVV10, the best at each charge that the defect held. A relaxation stops, often at its first step in the second functional, once it is predicted to gain under 4 meV more in the first or 8 meV in the second, and that gain is counted. One that runs out of steps may have up to 50 meV left. The size correction (after Kumagai and Oba) uses a static permittivity of 11.4 to 11.6 by axis. Of three sites it is on the one that is lowest at a charge of −1, by 0.00 and 0.15 eV in PBEsol. Its other charges were started only there, and on another site its levels may differ.", "Aligned by the mean electrostatic potential, HSE06's valence-band top lies 0.20 eV below r²SCAN+rVV10's, and its conduction-band bottom 0.09 eV above r²SCAN+rVV10's, whose gap is 1.74 eV with the supercell's settings. Unless it is said below, a deep level stays put while those edges move, so its depth changes by that edge's shift.", "The level (0/−1) is shallow: no deeper state of its hole was found by a search that began in PBEsol, and a hydrogen-like model with a calculated band mass of 0.42 free-electron masses binds it by roughly 0.043 eV.", "At a charge of −1, it has 3 Al at 2.01 Å and 1 In at 2.28 Å, where As had 3 Al at 2.46 Å and 1 In at 2.63 Å.", "These energies put the crystal 3 meV per atom above its competing phases of other formulas, which is within the functional's error, so it is taken as level with them, which narrows the chemical potentials' range or fixes them.", "With the Fermi level at the valence-band top, the formation energy is 4.06 eV at a charge of +1. By these runs that charge is never stable, and in a larger cell the defect may not keep it."]}, "run_times": {"this_property": ["Our DFT code, r²SCAN single point, 2 runs (12 atoms): 22 s (36 k-points) and 24 s (135 k-points) on 4 vCPUs.", "Our DFT code, r²SCAN single point with band energies, 3 runs (12 atoms): from 26 s (4×4×4 k-mesh, bands at 4 k-points) to 30 s (36 k-points, bands at 64 k-points) on 4 vCPUs (Intel Xeon), summing to 83 s.", "Our DFT code, HSE06 single point with band energies (12 atoms, 36 k-points, bands at 2 k-points): 85 s on 16 vCPUs (AMD EPYC).", "Our DFT code, r²SCAN DFPT Γ-point phonons, permittivity and Born charges with their ground state (12 atoms, 60 k-points, 6×6×6 k-mesh for the density and further k-points of its own for the field's response): 10 min on 4 vCPUs (Intel Xeon 6975P-C).", "pydefect, finite-size charge corrections, 9 runs: 2 to 3 s each on 4 vCPUs, summing to 19 s.", "Its runs, timed or not, include those on the perfect crystal, and any on an element, but not those behind its hull of competing phases."]}}